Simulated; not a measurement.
{"formula": "Sc3Zr8", "space_group": "C2/m", "property": "Bader charges", "method": {"name": "r²SCAN, with Bader's analysis of the density", "program": "our DFT code", "known_error": "In our tests on over 100 crystals, our DFT code's and VASP's mean charges of an element differed by 0.01 e in the median, and by about 0.3 e at most, in perchlorates, where our DFT code's match a calculation with all the electrons."}, "notes": ["Sites are numbered by element in the order of the structure's list, and are given only where an element's atoms differ by 0.05 e or more.", "A Bader charge is not an oxidation state: in a salt it's usually smaller, and in an alloy it also counts how the atoms share the space.", "Our own script averages the atoms' charges, and gives any maximum of the density on a bond between two like atoms of a non-metal or metalloid to those atoms.", "Electrons between the atoms, as in an electride, count as an atom's unless the density has a maximum there."], "structure": {"cell": {"a": 10.195, "b": 4.526, "c": 11.59, "beta": 105.13}, "sites": [["Sc", "2a", 0, 0, 0], ["Sc", "4i", 0.0913, 0, 0.6379], ["Zr", "4i", 0.1811, 0, 0.2728], ["Zr", "4i", 0.2719, 0, 0.9091], ["Zr", "4i", 0.3606, 0, 0.5451], ["Zr", "4i", 0.4553, 0, 0.1806]], "relaxed_in": "r²SCAN", "starting_structure": "a calculated one from the Alexandria database"}, "values": {"mean_charges_e": {"Sc": 1.15, "Zr": -0.43}, "charges_of_unlike_sites_e": {"Zr1": -0.38, "Zr2": -0.38, "Zr3": -0.54, "Zr4": -0.43}, "mean_basin_volumes_Å3": {"Sc": 13.9, "Zr": 27.1}}, "ground_state": {"method": "r²SCAN", "program": "our DFT code", "energy_above_hull_meV_per_atom": 77, "magnetic_order": "none"}, "run_times": {"this_property": ["Our DFT code, r²SCAN single point with Bader charges (11 atoms, 384 k-points): 20 s on 16 vCPUs (AMD EPYC)."]}}